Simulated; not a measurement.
{"formula": "SmAlO3", "space_group": "Pnma", "property": "the elastic constants, and the bulk, shear and Young's moduli", "method": {"name": "small strains, starting from the crystal as relaxed in LAK", "program": "VASP 6.6.1", "run_in": "LAK", "as_run": ["VASP strained the relaxed crystal, in LAK."], "in_general": "The cell is strained slightly along each independent direction, its atoms are relaxed, and the elastic constants are read from the stresses, in the ground state's own method and magnetic order. The moduli are Hill's means for a dense polycrystal at 0 K. They say how a perfect crystal gives at first, and nothing of when it yields or breaks. Our DFT code, VASP or ABINIT gives the forces and stresses, and our own scripts fit the constants to them. Outside our DFT code they also relax the atoms, and they correct VASP's stress for its cutoff.", "caveats": ["Our PAW files hold the 4f electrons of Sm in the core, as those of a trivalent ion, so its 4f moments and levels are left out unless a method treats that shell by name."]}, "notes": ["VASP strained the relaxed crystal, in LAK."], "values": {"bulk_modulus_in_GPa": 197, "shear_modulus_in_GPa": 124, "Young's_modulus_in_GPa": 308}, "structure": {"cell": {"a": 5.322, "b": 7.523, "c": 5.319}, "sites": [["Sm", "4c", 0.0263, 0.25, 0.4935], ["Al", "4a", 0, 0, 0], ["O", "4c", 0.4903, 0.25, 0.5668], ["O", "8d", 0.2242, 0.5356, 0.7249]], "relaxed_in": "LAK", "starting_structure": "a measured one from the Crystallography Open Database"}, "notes_on_the_results": {"notes": ["Elastic constants in GPa (atoms relaxed under strains of about 1%, x along a and y in the plane of a and b): C₁₁ = 321, C₁₂ = 106, C₁₃ = 107, C₂₂ = 328, C₂₃ = 152, C₃₃ = 407, C₄₄ = 151, C₅₅ = 101, C₆₆ = 149.", "A polycrystal, by Hill's mean: bulk modulus 197 GPa, shear modulus 124 GPa, Young's modulus 308 GPa, Poisson's ratio 0.24."]}, "run_times": {"this_calculation": ["The learned potential PET-OMat, finite-difference Hessian to precondition DFT's relaxation, 7 runs (20 atoms): 10 to 15 s each on 4 vCPUs (Intel Xeon), summing to 91 s.", "VASP, LAK relaxation in a fixed cell for the elastic constants, 7 runs (20 atoms, 96 k-points): from 3.2 min (2 steps) to 9.4 min (5 steps) on 16 vCPUs, summing to 47 min.", "Together these used 13 vCPU-hours."]}}